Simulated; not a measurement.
{"formula": "Rb2Ni3Se4", "space_group": "Fddd", "property": "Bader charges", "method": {"name": "r²SCAN, with Bader's analysis of the density", "program": "our DFT code", "known_error": "In our tests on over 100 crystals, our DFT code's and VASP's mean charges of an element differed by 0.01 e in the median, and by about 0.3 e at most, in perchlorates, where our DFT code's match a calculation with all the electrons."}, "notes": ["A Bader charge is not an oxidation state: in a salt it's usually smaller, and in an alloy it also counts how the atoms share the space.", "Our own script averages the atoms' charges, and gives any maximum of the density on a bond between two like atoms of a non-metal or metalloid to those atoms."], "values": {"mean_charges_e": {"Rb": 0.81, "Ni": 0.33, "Se": -0.65}, "mean_basin_volumes_Å3": {"Rb": 28.2, "Ni": 15.1, "Se": 30.7}}, "structure": {"origin_choice": 2, "cell": {"a": 6.056, "b": 10.578, "c": 28.05}, "sites": [["Rb", "16g", 0.125, 0.125, 0.5478], ["Ni", "8a", 0.125, 0.125, 0.125], ["Ni", "16g", 0.125, 0.125, 0.3746], ["Se", "32h", 0.1224, 0.2913, 0.0706]], "relaxed_in": "r²SCAN", "starting_structure": "a calculated one from the Materials Project"}, "ground_state": {"method": "r²SCAN", "program": "our DFT code", "energy_above_hull_meV_per_atom": 0, "magnetic_order": "none"}, "notes_on_the_results": {"notes": ["The remaining notes are on the crystal's structure and ground state.", "At its size, the gap in r²SCAN is typically 20 to 40% too narrow, by our tests, and can be under half the real one."]}, "run_times": {"this_property": ["Our DFT code, r²SCAN single point with Bader charges (18 atoms, 96 k-points): 55 s on 4 vCPUs (AMD EPYC)."]}}